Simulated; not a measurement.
{"material": "amorphous SiO₂/largely crystalline HfO₂ with an oxide layer of 50% Gd and 50% Ho", "family": "dipole layers between amorphous silica and largely crystalline hafnia", "design": {"dopant": "Ho", "codopant": "Gd", "share": 50}, "added_cations_1e14_per_cm2": {"Gd": 3.63, "Ho": 3.63}, "method": "Learned potentials made this structure. NEP89 quenched the two films, and PET-MAD relaxed them, and then, with every mass set to 25 u, melted the middle of the stack at 5000 K, held it at 3200 K for 4.5 ps, cooled it to 1400 K in 9 ps and then to 100 K, and relaxed it. r²SCAN in VASP at 420 eV (PAW, Γ point, dipole correction) then relaxed it for up to 12 steps, towards 0.12 eV/Å. Atoms tagged 0 stayed where the potentials put them, and those tagged 2 moved as one body. A threshold shift is the vacuum step of a blank, which is the same stack with a layer of HfO₂, less this stack's. The learned potential is poor for open 4f shells, so it melted Y in place of Gd, and only the DFT relaxation tells the two apart. There Gd is trivalent, with its 4f electrons held in the core, so their levels are left out of the gap. The learned potential is poor for open 4f shells, so it melted Y in place of Ho, and only the DFT relaxation tells the two apart. There Ho is trivalent, with its 4f electrons held in the core, so their levels are left out of the gap. Our DFT code has no PAW file of Eu, Gd or Yb with 4f in the core, so VASP calculated these cells. The undoped ones are our DFT code's.", "check_against_measurements": "This method missed its check: for six elements, differences between mean shifts were 0.32 V off, where 0.25 was allowed and predicting no change gives 0.44. That supports a large change's direction, and not its size. The other quantities are unchecked. Measured with Gd alone, in other stacks: about −0.35 V from a cap of unknown dose, though +0.11 V without the gate's silicon overlayer (Caraveo-Frescas et al., Applied Physics Letters, 2012). No measured shift was compared for Ho.", "limits": "There is no silicon channel, gate metal or fixed charge, and the layer was put at the interface by hand. The potentials have no explicit long-range electrostatics. PET-MAD's energies favour large dipoles more than r²SCAN's do, so it probably exaggerates differences between layers. The slab's free faces can set its gap. The melt's height is fixed by an assumed volume for each oxide, which the added thickness mostly repeats.", "note": "This is one small glass. Its step scatters from glass to glass by 0.6 to 1.2 V, depending on the layer, so only the mean of many is a prediction. A state's shares are of its weight inside VASP's PAW spheres, and another division would give other shares.", "caution": "Some of these results are doubtful; see the notes after them.", "zero_of_the_shifts": "The blank only adds HfO₂ to HfO₂, which should shift nothing, yet its vacuum step lies 0.26 ± 0.05 V from that of the stack with no layer, for an unknown cause. So the zero of these shifts is unsure by about that much, and those from the blank were mostly more negative than the measured ones.", "threshold_shift_of_all_cells_V": {"mean": -0.358, "standard_error": 0.07, "cells": 127, "mean_from_the_stack_with_no_layer": -0.099}, "r2SCAN": {"vacuum_step_hafnia_less_silica_eV": 0.202, "slab_gap_eV": 3.832, "highest_filled_state_shares": {"O": 0.94, "Si": 0.0, "Hf": 0.06, "Gd": 0.0, "Ho": 0.0}, "lowest_empty_state_shares": {"O": 0.51, "Si": 0.25, "Hf": 0.04, "Gd": 0.05, "Ho": 0.15}, "threshold_shift_V": -1.2, "largest_force_left_eV_per_angstrom": 0.361, "dopants": {"Gd": {"effective_coordination_number": 5.8, "oxygen_bond_angstrom": 2.342, "share_of_its_oxygens_on_Si": 0.24, "share_of_its_oxygens_on_Hf": 0.8}, "Ho": {"effective_coordination_number": 4.83, "oxygen_bond_angstrom": 2.23, "share_of_its_oxygens_on_Si": 0.41, "share_of_its_oxygens_on_Hf": 0.73}}, "Si_O_Si_bridges": 43, "oxygens_on_one_Si": 10, "O_O_bonds": 0}, "structure_from_the_learned_potentials": {"cell_angstrom": [10.5, 10.5, 29.0], "elements": "O O Si Si Si Si O Si O O O Si O O O O O O O O Si Si Si Si O O O O O O O Si O O O O O O Si O Si O O O Si Si Si Si O O Si Si Si O O O Si O O O O O O Si Si Si O O O O O O Hf O O O Hf O Hf O O Hf Hf O Hf O O O O Hf O Hf Hf O O O O O O O O O O O O O O O O Hf O O Hf Hf O Hf O O O O Hf Hf Hf O Hf Hf Hf Hf O O O O O O Hf O O O O Hf Hf O O Hf O O Gd O Ho Gd Gd O Ho O Ho O O O Gd O O O Ho O", "tags": "01000011111001110101001001000010001001101101101111101111101100010011000011211122222122212221112211222121211111121222211212121221121122211211212111111111111111111111", "positions_angstrom": [[1.488, 1.186, 6.926], [3.817, 1.476, 9.948], [5.208, 3.607, 6.271], [2.001, 6.512, 8.491], [0.108, 1.765, 7.621], [2.524, 10.424, 6.701], [8.553, 3.457, 11.43], [8.251, 1.861, 11.563], [4.513, 5.116, 9.991], [4.844, 9.675, 13.076], [4.684, 3.041, 17.114], [10.142, 4.735, 7.921], [2.964, 9.984, 8.219], [7.883, 8.756, 10.848], [4.655, 9.586, 10.265], [9.433, 6.298, 15.281], [0.076, 7.246, 5.127], [7.851, 7.595, 17.265], [6.92, 10.474, 6.139], [8.301, 4.746, 17.107], [5.449, 0.636, 6.473], [6.545, 5.991, 6.412], [4.14, 4.546, 11.464], [3.738, 6.014, 6.136], [5.057, 3.62, 7.887], [6.759, 3.89, 9.787], [7.717, 6.801, 5.656], [5.443, 2.107, 5.794], [2.614, 6.814, 5.303], [1.752, 9.341, 5.769], [2.164, 6.917, 10.047], [5.653, 4.68, 8.95], [9.348, 0.839, 7.112], [1.266, 7.563, 7.495], [7.83, 0.89, 10.293], [9.539, 5.99, 7.1], [3.376, 6.123, 7.72], [3.045, 8.296, 11.967], [8.098, 4.567, 10.353], [9.103, 8.836, 6.242], [4.543, 8.845, 11.705], [0.219, 1.809, 9.255], [10.342, 3.314, 7.141], [9.794, 1.316, 11.889], [3.963, 0.27, 13.96], [9.23, 7.217, 6.056], [3.045, 1.793, 11.334], [8.531, 4.888, 15.5], [3.5, 5.838, 12.227], [9.187, 4.576, 9.198], [0.22, 0.864, 10.586], [4.172, 0.146, 9.098], [2.295, 6.868, 11.684], [4.077, 9.324, 17.325], [7.776, 6.061, 10.922], [1.058, 6.439, 12.582], [7.35, 7.468, 11.613], [7.96, 9.428, 8.336], [1.685, 0.911, 11.233], [10.034, 9.981, 10.054], [6.523, 4.466, 5.845], [3.907, 4.44, 5.708], [3.986, 0.092, 5.953], [8.399, 9.898, 9.84], [1.427, 7.761, 5.879], [8.323, 10.082, 6.91], [9.678, 3.778, 15.12], [5.432, 4.201, 12.341], [5.176, 6.732, 5.945], [1.083, 5.178, 8.531], [6.45, 5.825, 8.063], [5.37, 0.556, 8.092], [0.915, 1.226, 19.614], [2.301, 6.391, 15.686], [7.644, 4.237, 22.051], [0.547, 7.379, 18.055], [6.409, 1.591, 17.324], [9.256, 7.9, 19.674], [7.644, 8.018, 23.43], [0.649, 6.771, 21.848], [4.144, 4.242, 22.06], [5.894, 5.353, 22.334], [4.142, 8.02, 23.435], [8.898, 9.591, 14.899], [5.894, 0.109, 22.342], [0.644, 4.242, 22.06], [9.394, 1.472, 23.822], [2.183, 3.64, 15.502], [2.393, 1.476, 23.83], [4.144, 2.772, 23.454], [5.894, 1.474, 23.82], [0.65, 8.695, 19.687], [4.09, 9.816, 19.411], [2.28, 5.657, 20.34], [2.394, 9.169, 23.867], [2.394, 3.921, 23.873], [4.38, 6.585, 17.425], [5.464, 5.002, 20.068], [9.39, 3.917, 23.872], [0.647, 9.496, 22.05], [4.136, 1.523, 21.867], [2.764, 8.094, 19.299], [2.392, 6.726, 23.813], [7.406, 1.649, 12.894], [7.642, 1.519, 21.865], [6.633, 10.107, 17.622], [2.327, 2.753, 20.187], [3.801, 1.117, 18.501], [6.132, 2.407, 19.207], [8.133, 7.899, 15.152], [10.092, 2.791, 19.678], [4.132, 6.772, 21.849], [9.95, 2.918, 17.124], [0.646, 8.019, 23.435], [5.896, 9.165, 23.862], [2.394, 0.115, 22.348], [7.644, 9.492, 22.044], [0.262, 4.792, 17.722], [7.36, 2.052, 15.595], [4.142, 9.496, 22.05], [3.541, 4.812, 16.427], [0.644, 2.772, 23.454], [4.2, 2.98, 19.251], [9.395, 6.722, 23.802], [1.12, 4.248, 19.48], [9.394, 5.352, 22.334], [2.394, 5.359, 22.339], [4.08, 6.358, 19.542], [5.816, 10.409, 20.291], [5.897, 3.918, 23.873], [9.379, 5.202, 20.006], [2.284, 10.354, 20.338], [5.892, 6.725, 23.8], [0.646, 1.524, 21.867], [7.644, 2.77, 23.45], [8.319, 2.042, 17.98], [3.135, 4.572, 18.454], [9.393, 9.162, 23.86], [7.286, 4.879, 14.505], [9.338, 6.337, 18.298], [9.395, 0.109, 22.343], [9.72, 10.455, 20.163], [7.642, 6.765, 21.846], [5.718, 8.163, 17.229], [5.541, 8.017, 19.287], [5.673, 7.611, 11.683], [2.239, 8.222, 16.949], [1.027, 10.025, 18.208], [5.616, 6.185, 13.716], [5.908, 2.892, 14.152], [2.506, 1.529, 16.329], [1.268, 2.409, 17.956], [9.056, 1.144, 14.499], [2.961, 3.415, 11.376], [7.633, 9.359, 19.589], [6.087, 7.76, 15.252], [2.655, 10.308, 14.773], [4.786, 1.162, 15.049], [7.973, 3.189, 19.956], [3.739, 1.41, 12.743], [4.749, 4.714, 14.907], [0.147, 1.494, 15.883], [0.93, 5.291, 14.498], [7.711, 7.366, 13.169]]}, "structure_after_r2SCAN": {"cell_angstrom": [10.5, 10.5, 29.0], "elements": "O O Si Si Si Si O Si O O O Si O O O O O O O O Si Si Si Si O O O O O O O Si O O O O O O Si O Si O O O Si Si Si Si O O Si Si Si O O O Si O O O O O O Si Si Si O O O O O O Hf O O O Hf O Hf O O Hf Hf O Hf O O O O Hf O Hf Hf O O O O O O O O O O O O O O O O Hf O O Hf Hf O Hf O O O O Hf Hf Hf O Hf Hf Hf Hf O O O O O O Hf O O O O Hf Hf O O Hf O O Gd O Ho Gd Gd O Ho O Ho O O O Gd O O O Ho O", "tags": "01000011111001110101001001000010001001101101101111101111101100010011000011211122222122212221112211222121211111121222211212121221121122211211212111111111111111111111", "positions_angstrom": [[1.488, 1.186, 6.926], [3.825, 1.458, 9.961], [5.208, 3.607, 6.271], [2.001, 6.512, 8.491], [0.108, 1.765, 7.621], [2.524, 10.424, 6.701], [8.52, 3.468, 11.434], [8.211, 1.87, 11.552], [4.492, 5.089, 9.964], [4.942, 9.616, 12.981], [4.772, 3.072, 16.825], [10.142, 4.735, 7.921], [2.964, 9.984, 8.219], [7.872, 8.773, 10.834], [4.667, 9.543, 10.207], [9.465, 6.229, 15.278], [0.076, 7.246, 5.127], [7.949, 7.567, 17.059], [6.92, 10.474, 6.139], [8.367, 4.679, 17.134], [5.449, 0.636, 6.473], [6.545, 5.991, 6.412], [4.148, 4.517, 11.45], [3.738, 6.014, 6.136], [5.057, 3.62, 7.887], [6.766, 3.858, 9.74], [7.717, 6.801, 5.656], [5.443, 2.107, 5.794], [2.614, 6.814, 5.303], [1.752, 9.341, 5.769], [2.165, 6.926, 10.034], [5.653, 4.68, 8.95], [9.348, 0.839, 7.112], [1.266, 7.563, 7.495], [7.821, 0.907, 10.256], [9.539, 5.99, 7.1], [3.376, 6.123, 7.72], [3.081, 8.268, 11.944], [8.096, 4.543, 10.318], [9.103, 8.836, 6.242], [4.582, 8.783, 11.635], [0.197, 1.815, 9.246], [10.342, 3.314, 7.141], [9.765, 1.338, 11.861], [3.985, 0.1, 13.894], [9.23, 7.217, 6.056], [3.026, 1.755, 11.338], [8.522, 4.839, 15.504], [3.51, 5.82, 12.181], [9.198, 4.518, 9.18], [0.191, 0.87, 10.576], [4.172, 0.146, 9.098], [2.3, 6.851, 11.677], [4.246, 9.345, 17.12], [7.781, 6.068, 10.76], [1.052, 6.412, 12.551], [7.375, 7.432, 11.524], [7.96, 9.428, 8.336], [1.662, 0.89, 11.192], [10.021, 9.982, 10.04], [6.523, 4.466, 5.845], [3.907, 4.44, 5.708], [3.986, 0.092, 5.953], [8.387, 9.913, 9.835], [1.427, 7.761, 5.879], [8.323, 10.082, 6.91], [9.603, 3.703, 15.039], [5.476, 4.168, 12.257], [5.176, 6.732, 5.945], [1.083, 5.178, 8.531], [6.45, 5.825, 8.063], [5.37, 0.556, 8.092], [0.996, 1.293, 19.372], [2.319, 6.326, 15.478], [7.801, 4.354, 21.709], [0.748, 7.436, 17.774], [6.417, 1.517, 17.227], [9.452, 8.0, 19.337], [7.802, 8.135, 23.088], [0.806, 6.888, 21.506], [4.301, 4.36, 21.718], [6.052, 5.47, 21.992], [4.299, 8.138, 23.093], [8.924, 9.538, 14.675], [6.052, 0.226, 22.0], [0.801, 4.359, 21.718], [9.551, 1.589, 23.48], [2.208, 3.581, 15.289], [2.55, 1.594, 23.488], [4.301, 2.89, 23.112], [6.051, 1.591, 23.478], [0.862, 8.756, 19.383], [4.244, 9.82, 19.186], [2.406, 5.74, 20.02], [2.551, 9.286, 23.524], [2.551, 4.038, 23.531], [4.456, 6.604, 17.165], [5.724, 5.18, 19.793], [9.548, 4.034, 23.53], [0.804, 9.613, 21.708], [4.294, 1.641, 21.525], [2.91, 8.156, 19.097], [2.55, 6.844, 23.471], [7.344, 1.623, 12.848], [7.8, 1.636, 21.523], [6.794, 10.041, 17.387], [2.406, 2.811, 19.928], [4.046, 1.132, 18.216], [6.189, 2.519, 18.995], [8.194, 7.846, 14.981], [10.156, 2.875, 19.294], [4.289, 6.889, 21.507], [10.032, 2.872, 17.0], [0.803, 8.136, 23.093], [6.053, 9.282, 23.52], [2.551, 0.232, 22.006], [7.801, 9.609, 21.702], [0.404, 4.821, 17.405], [7.289, 1.968, 15.486], [4.299, 9.613, 21.708], [3.532, 4.798, 16.241], [0.801, 2.889, 23.112], [4.261, 2.968, 19.019], [9.552, 6.839, 23.46], [1.228, 4.332, 19.206], [9.551, 5.47, 21.992], [2.551, 5.476, 21.997], [4.222, 6.418, 19.277], [5.991, 10.488, 19.953], [6.054, 4.036, 23.53], [9.655, 5.343, 19.718], [2.434, 10.475, 20.011], [6.049, 6.842, 23.458], [0.803, 1.641, 21.525], [7.801, 2.887, 23.108], [8.358, 1.966, 17.777], [3.272, 4.574, 18.248], [9.55, 9.279, 23.518], [7.236, 4.895, 14.572], [9.55, 6.447, 18.009], [9.553, 0.226, 22.001], [9.869, 10.526, 19.847], [7.799, 6.883, 21.504], [5.844, 8.161, 17.047], [5.627, 8.053, 19.068], [5.702, 7.551, 11.594], [2.408, 8.282, 16.571], [1.224, 10.113, 17.895], [5.685, 6.164, 13.626], [5.785, 2.863, 14.177], [2.529, 1.422, 16.178], [1.405, 2.455, 17.734], [8.975, 1.108, 14.456], [2.972, 3.375, 11.402], [7.844, 9.456, 19.318], [6.165, 7.766, 15.065], [2.716, 9.986, 14.686], [4.726, 1.022, 14.994], [7.999, 3.519, 19.524], [3.67, 1.282, 12.734], [4.671, 4.758, 14.688], [0.15, 1.449, 15.731], [0.916, 5.194, 14.438], [7.794, 7.234, 13.049]]}, "notes_on_the_results": {"known_limit": "Where our DFT code holds a lanthanide's 4f shell in the core, it uses pslibrary's PAW files with an added f projector. That projector was set by agreement with VASP, so a repeat in VASP isn't wholly independent. "}, "run_times": ["melt and quench of 2 cells with the learned potential PET-MAD, 64 runs (164 atoms): 2,110 to 5,670 s each on 4 vCPUs (AMD EPYC, Intel Xeon).", "r²SCAN relaxation in VASP, 128 runs (164 atoms): 1,532 to 10,243 s each on 16 vCPUs (AMD EPYC, Intel Xeon).", "HSE06 single point in VASP, 4 runs (164 atoms): 1,679 to 2,540 s each on 16 vCPUs (AMD EPYC, Intel Xeon)."]}